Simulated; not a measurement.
{"formula": "CsBi2Br7", "space_group": "P-1", "property": "surface energy and band edges", "of": {"face": "(0 0 1)", "termination": "Br, with Br at 0.22 Å and Bi at 2.01 Å beneath it as cut"}, "method": {"name": "r²SCAN+rVV10 on a slab, with HSE06 for the band edges that are marked so", "program": "dft", "known_error": "In our tests on ten faces, ionisation energies were on average 0.4 eV off in HSE06 and 0.8 in r²SCAN, and up to 1.1 and 1.7 too low (MgO), and seven faces' affinities 0.3 and 0.4 eV off on average, and up to 0.9 and 1.2; the surface energy is untested."}, "notes": ["The band edges are the crystal's own, and leave out the face's states in the gap.", "The cut isn't flat, but goes round some atoms.", "The cut breaks 11.5 Cs–Br (3.81 to 4.02 Å) and 2.9 Bi–Br (2.91 Å) bonds per nm², for the two new faces together.", "The slab is bare and stoichiometric. A learned potential (PET-OMat) chose its cut and starting positions, from which r²SCAN+rVV10 relaxed it, with its middle held. A reconstruction may have been missed.", "The remaining notes are on the crystal's structure and ground state.", "Without spin–orbit coupling, the gap in r²SCAN+rVV10 of a compound of Pb, Bi or Po can be far wider than the real one, as it is in PbTe and Bi₂Te₃.", "With spin–orbit coupling a gap in r²SCAN+rVV10 is usually too narrow, so it needn't be nearer the real one than the gap without."], "values": {"surface_energy_J_per_m2": 0.29, "ionisation_energy_eV": 7.28, "electron_affinity_eV": 4.09, "ionisation_energy_hse06_eV": 7.64, "electron_affinity_hse06_eV": 3.97, "gap_at_face_eV": 3.08, "empty_surface_states_below_conduction_bottom_eV": 0.1, "tensile_surface_stress_averaged_over_directions_N_per_m": 0.1, "outer_atoms_move_out_from_slab_middle_A": {"Br": 0.12}}, "structure": {"cell": {"a": 7.518, "b": 9.559, "c": 10.575, "alpha": 76.04, "beta": 83.9, "gamma": 76.41}, "sites": [["Cs", "2i", 0.1105, 0.1377, 0.1863], ["Bi", "2i", 0.1928, 0.2946, 0.5593], ["Bi", "2i", 0.3723, 0.6404, 0.1254], ["Br", "2i", -0.0054, 0.7655, 0.1735], ["Br", "2i", 0.1309, 0.6245, 0.5717], ["Br", "2i", 0.2299, 0.0118, 0.5526], ["Br", "2i", 0.2514, 0.4861, 0.9504], ["Br", "2i", 0.3666, 0.8794, 0.9295], ["Br", "2i", 0.3981, 0.3423, 0.3247], ["Br", "2i", 0.461, 0.7919, 0.2992]], "relaxed_in": "r²SCAN+rVV10", "starting_structure": "a calculated one from the Materials Project", "slab": {"atoms": 60, "thickness_A": 30.7, "surface_cell": {"a": 7.52, "b": 9.56, "gamma": 76.4}}}, "ground_state": {"method": "r²SCAN+rVV10", "program": "dft", "energy_above_hull_meV_per_atom": 0, "magnetic_order": "none"}, "notes_on_the_results": {"notes": ["The values leave out spin–orbit coupling, which takes the crystal's gap from 3.19 to 2.38 eV, and can move both band edges.", "Another cut of this face gives 0.27 J/m²."]}, "run_times": {"this_property": ["The learned potential PET-OMat, first guess at the structure, which DFT may not use (20 atoms): 8 s on 4 vCPUs (AMD EPYC).", "The learned potential PET-OMat, screening and relaxations of candidate slabs, 3 runs (at most 128 atoms): from 76 s (1 face) to 10 min (17 faces) on 16 vCPUs (AMD EPYC), summing to 13 min.", "r²SCAN+rVV10 relaxation in a fixed cell, 8 runs (6 k-points, cell with vacuum): from 33 s (60 atoms, 2 steps) to 58 s (60 atoms, 5 steps) on 16 vCPUs (AMD EPYC), summing to 6.2 min.", "r²SCAN+rVV10 single point, 15 runs: from 7 s (20 atoms, 18 k-points) to 46 s (60 atoms, 9 k-points, cell with vacuum) on 16 vCPUs (AMD EPYC), summing to 5.7 min.", "r²SCAN+rVV10 single point with band energies, 5 runs: from 8 s (20 atoms, 12 k-points, bands at 1 k-point) to 88 s (60 atoms, 6 k-points, bands at 17 k-points, cell with vacuum) on 16 vCPUs (AMD EPYC), summing to 5.5 min.", "r²SCAN+rVV10 single point with band energies (20 atoms, 8 k-points, bands at 1 k-point): 13 s on 4 vCPUs (AMD EPYC).", "HSE06 single point with band energies (20 atoms, 8 k-points, bands at 4 k-points): 25 s on 32 vCPUs (AMD EPYC).", "HSE06 single point, 4 runs (40 atoms, cell with vacuum): from 47 s (2 k-points) to 1.7 min (4 k-points) on 16 vCPUs (AMD EPYC), summing to 5.5 min.", "Together these used 9.8 vCPU-hours.", "These runs were for 4 cuts of its faces together."]}}